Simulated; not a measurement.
{"series": "Exchange of Cl in RhCl(PF3)2 with a co-reactant, in the gas", "what_changes": "the co-reactant", "about": "These values are gathered from the members' own records, and the series may have further members that aren't given here. A pair of members is compared in the methods that have both. The methods disagree on it if two put it in opposite orders, each by more than any stated margin, and it's otherwise too close to tell if one is within that margin. Signs are counted likewise. A percentage is null where the mean size is within the margin. Agreement between methods doesn't show that they're right.", "quantities": [{"quantity": "the reaction's enthalpy at 298 K, in kJ/mol", "methods_and_checks": ["Single points, in Gaussian bases, on PBE0-D3(BJ) structures, with shared vibrational and spin–orbit terms. CCSD(T) is in a triple-zeta basis, with MP2's correction to quadruple zeta. A member may never have been made. The check that follows covers only the members that are marked as within it. On 30 measured exchange enthalpies (nearly all the mean, per ligand, of replacing all of a centre's halides, methyls or hydrides with HF or water), ωB97M-V is off by a mean of 5 kJ/mol (11%), and passes the marks that were set beforehand."], "members": [{"member": "H2, which leaves H on the centre and gives H–Cl", "ωB97M-V": 78.6, "PBE0-D3(BJ)": 84.6, "r²SCAN-D4": 103.6, "ωB97M(2)": 91.5, "CCSD(T)": 88.0}, {"member": "SiH4, which leaves H on the centre and gives SiH3–Cl", "ωB97M-V": 4.8, "PBE0-D3(BJ)": 12.9, "r²SCAN-D4": 26.2, "ωB97M(2)": 19.5, "CCSD(T)": 15.3}, {"member": "NH3, which leaves NH2 on the centre and gives H–Cl", "ωB97M-V": 89.9, "PBE0-D3(BJ)": 85.6, "r²SCAN-D4": 81.8, "ωB97M(2)": 81.6, "CCSD(T)": 78.2}], "agreement": {"margin": 4.0, "all methods": {"on_each_member's_sign": {"agree": 3, "disagree": 0}, "on_each_pair's_order": {"agree": 2, "disagree": 1}}, "PBE0-D3(BJ) against ωB97M-V": {"on_each_member's_sign": {"agree": 3, "disagree": 0}, "on_each_pair's_order": {"agree": 2, "disagree": 0, "too_close_to_tell": 1}, "mean_difference": 3.27, "mean_absolute_difference_as_percent_of_the_mean_size": 10.6, "mean_absolute_difference_in_changes_between_members_as_percent_of_their_mean_size": 14.6}, "r²SCAN-D4 against ωB97M-V": {"on_each_member's_sign": {"agree": 3, "disagree": 0}, "on_each_pair's_order": {"agree": 2, "disagree": 1}, "mean_difference": 12.8, "mean_absolute_difference_as_percent_of_the_mean_size": 31.4, "mean_absolute_difference_in_changes_between_members_as_percent_of_their_mean_size": 38.9}, "ωB97M(2) against ωB97M-V": {"on_each_member's_sign": {"agree": 3, "disagree": 0}, "on_each_pair's_order": {"agree": 2, "disagree": 1}, "mean_difference": 6.43, "mean_absolute_difference_as_percent_of_the_mean_size": 20.7, "mean_absolute_difference_in_changes_between_members_as_percent_of_their_mean_size": 27.0}, "CCSD(T) against ωB97M-V": {"on_each_member's_sign": {"agree": 3, "disagree": 0}, "on_each_pair's_order": {"agree": 2, "disagree": 1}, "mean_difference": 2.73, "mean_absolute_difference_as_percent_of_the_mean_size": 18.2, "mean_absolute_difference_in_changes_between_members_as_percent_of_their_mean_size": 26.1}}}]}